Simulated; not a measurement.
{"formula": "KMgBO3", "space_group": "P2_13", "property": "quasiparticle band gap", "method": {"name": "G₀W₀ from r²SCAN, without phonons or spin–orbit coupling", "program": "dft", "known_error": "In our tests on 11 crystals to which it gave over 7 eV, G₀W₀ from r²SCAN missed the measured band gap by 0.45 eV on average and by up to 0.9, and was too wide in all five oxides and too narrow in three of four fluorides."}, "notes": ["Excitons absorb light below this gap: by some tens of meV in a covalent semiconductor, by up to several tenths of an eV in an oxide, and by 1 to 4 eV where molecular ions or separate groups, such as NO₂⁻ or VO₄³⁻, hold them.", "The DFT code gives the quasiparticle levels, and our own scripts extrapolate them in plane waves and k-points and interpolate them onto a denser mesh of k-points.", "Coordinates of k are in the reciprocal axes of the conventional cell."], "values": {"band_gap_eV": 7.95, "gap_type": "indirect", "valence_top_at": "near k = (0.2, 0.2, 0.2)", "conduction_bottom_at": "Γ", "least_direct_gap_eV": 8.1, "least_direct_gap_at": "near k = (0.05, 0.04, 0.03)", "numerical_error_eV": 0.11, "quasiparticle_weight_at_valence_top": 0.81, "quasiparticle_weight_at_conduction_bottom": 0.88, "gap_between_the_same_states_in_r²SCAN_eV": 5.14, "gap_between_the_same_states_with_bare_exchange_eV": 14.4}, "structure": {"cell": {"a": 6.813}, "sites": [["K", "4a", 0.1152, 0.1152, 0.1152], ["Mg", "4a", 0.3939, 0.3939, 0.3939], ["B", "4a", 0.8444, 0.8444, 0.8444], ["O", "12b", 0.0047, 0.3345, 0.7891]], "relaxed_in": "r²SCAN", "starting_structure": "a measured one from the Crystallography Open Database"}, "ground_state": {"method": "r²SCAN", "program": "dft", "energy_above_hull_meV_per_atom": 1, "band_gap_eV": 5.14, "magnetic_order": "none"}, "notes_on_the_results": {"notes": ["On 16 k-points, with the screening and the empty bands cut off at 100 eV, G₀W₀'s gap is an unconverged 7.24 eV. Extrapolating the mesh, from 8 and 16 points, changes that by −0.01 eV. Extrapolating the basis, by runs with harder PAW files and cutoffs of up to 260 eV on a coarser mesh, and by a remainder that is fitted to higher cutoffs in small cells, changes it by +0.72 eV. An edge lies between the mesh's points, where the correction is interpolated. The numerical error is about ±0.11 eV, mostly from the basis.", "Leaving out phonons usually makes so wide a gap wider than the real one, but G₀W₀ itself can fall short here, and the two errors then partly cancel: against measured gaps with the phonons' narrowing removed, G₀W₀ from r²SCAN was 0.3 eV too narrow in MgO and 0.9 in LiF."]}, "run_times": {"this_property": ["G₀W₀@r²SCAN quasiparticle energies with their ground state, 5 runs (24 atoms): from 43 s (4 k-points, 798 bands, 100 eV screening cutoff) to 4.5 min (16 k-points, 798 bands, 100 eV screening cutoff) on 4 vCPUs (Intel Xeon), summing to 12 min.", "G₀W₀@r²SCAN quasiparticle energies with their ground state (24 atoms, 4 k-points, 3,091 bands, 260 eV screening cutoff): 41 s on 16 vCPUs (AMD EPYC).", "r²SCAN single point with band energies (24 atoms, 32 k-points, bands at 1 k-point): 13 s on 4 vCPUs (Intel Xeon).", "Together these used 59 vCPU-minutes."]}}